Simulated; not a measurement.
{"material": "amorphous SiO₂/largely crystalline HfO₂ with an oxide layer of 75% Ti and 25% Mo", "family": "dipole layers between amorphous silica and largely crystalline hafnia", "design": {"dopant": "Ti", "codopant": "Mo", "share": 25}, "added_cations_1e14_per_cm2": {"Mo": 1.81, "Ti": 5.44}, "method": "Learned potentials made this structure. NEP89 quenched the two films, and PET-MAD relaxed them, and then, with every mass set to 25 u, melted the middle of the stack at 5000 K, held it at 3200 K for 4.5 ps, cooled it to 1400 K in 9 ps and then to 100 K, and relaxed it. r²SCAN at 500 eV (PAW, Γ point, dipole correction) then relaxed it for up to 12 steps, towards 0.12 eV/Å. Atoms tagged 0 stayed where the potentials put them, and those tagged 2 moved as one body. The undoped stacks' and crystalline oxides' values were calculated beforehand in the DFT code, with the same PAW files. A threshold shift is the vacuum step of a blank, which is the same stack with a layer of HfO₂, less this stack's.", "check_against_measurements": "This method missed its check: for six elements, differences between mean shifts were 0.32 V off, where 0.25 was allowed and predicting no change gives 0.44. That supports a large change's direction, and not its size. The other quantities are unchecked. No measured shift was compared for Mo. Measured with Ti alone, in other stacks: about +0.25 V for 1 nm of its oxide (Maeng et al., Applied Physics Letters 96, 082905, 2010).", "limits": "There is no silicon channel, gate metal or fixed charge, and the layer was put at the interface by hand. The potentials have no explicit long-range electrostatics. PET-MAD's energies favour large dipoles more than r²SCAN's do, so it probably exaggerates differences between layers. The slab's free faces can set its gap. The melt's height is fixed by an assumed volume for each oxide, which the added thickness mostly repeats.", "note": "This is one small glass. Its step scatters from glass to glass by 0.6 to 1.2 V, depending on the layer, so only the mean of many is a prediction. A state's shares are as the DFT code divides it among the atoms, and another division would give other shares.", "zero_of_the_shifts": "The blank only adds HfO₂ to HfO₂, which should shift nothing, yet its vacuum step lies 0.26 ± 0.05 V from that of the stack with no layer, for an unknown cause. So the zero of these shifts is unsure by about that much, and those from the blank were mostly more negative than the measured ones. This layer's mean shift is negative from the blank and positive from the stack with no layer, so the calculation doesn't show which way it moves a threshold.", "threshold_shift_of_all_cells_V": {"mean": -0.128, "standard_error": 0.061, "cells": 125, "mean_from_the_stack_with_no_layer": 0.131}, "r2SCAN": {"vacuum_step_hafnia_less_silica_eV": -1.802, "slab_gap_eV": 2.569, "highest_filled_state_shares": {"O": 0.95, "Si": 0.0, "Hf": 0.05, "Mo": 0.0, "Ti": 0.0}, "lowest_empty_state_shares": {"O": 0.35, "Si": 0.02, "Hf": 0.02, "Mo": 0.6, "Ti": 0.03}, "threshold_shift_V": 0.748, "largest_force_left_eV_per_angstrom": 1.176, "dopants": {"Mo": {"effective_coordination_number": 4.05, "oxygen_bond_angstrom": 1.811, "share_of_its_oxygens_on_Si": 0.2, "share_of_its_oxygens_on_Hf": 0.4}, "Ti": {"effective_coordination_number": 4.37, "oxygen_bond_angstrom": 1.861, "share_of_its_oxygens_on_Si": 0.05, "share_of_its_oxygens_on_Hf": 0.65}}, "Si_O_Si_bridges": 46, "oxygens_on_one_Si": 4, "O_O_bonds": 0}, "structure_from_the_learned_potentials": {"cell_angstrom": [10.5, 10.5, 30.0], "elements": "O Si O O O Si Si Si Si O O Si O O Si O O Si O O O Si O O O O O Si Si Si O O O O O Si O Si O Si O O O Si Si O O O Si Si O O Si O Si O O O O O O Si O O Si O O O O O O Si Hf O O Hf O Hf O Hf O O Hf O Hf O O O O O Hf Hf Hf O O Hf O O O Hf O Hf O Hf O O O O Hf Hf Hf Hf O Hf O O O Hf O O O O O Hf O Hf O O O O Hf O O O O Hf O O O O O Hf O O O O O Mo O O O O Ti O O O O O O O Ti O Ti Ti O Ti O Ti Mo O", "tags": "00010110100001111010110111100011010001011100000110011110100001100101011122221121112222111111222122112222111122111222211221212211111221112122221111111111111111111111111111", "positions_angstrom": [[9.705, 2.914, 5.581], [5.353, 4.503, 6.991], [2.316, 9.972, 6.105], [6.214, 3.736, 10.864], [0.91, 6.389, 7.921], [9.016, 5.846, 12.467], [6.086, 0.253, 11.71], [0.956, 6.766, 6.322], [1.283, 6.996, 11.952], [6.154, 0.969, 8.187], [7.594, 1.298, 6.019], [10.492, 2.656, 8.731], [0.578, 3.699, 7.635], [7.948, 8.646, 10.416], [4.938, 2.764, 11.142], [1.39, 7.19, 10.327], [1.972, 10.182, 10.727], [9.18, 1.547, 6.357], [5.308, 10.117, 10.416], [6.654, 5.392, 6.612], [1.33, 3.24, 11.766], [2.232, 9.848, 12.326], [1.204, 1.643, 9.109], [1.206, 0.237, 13.222], [7.968, 5.884, 13.715], [5.434, 1.649, 12.198], [9.504, 4.309, 12.456], [7.882, 5.614, 7.618], [3.874, 9.891, 6.642], [2.011, 6.292, 9.107], [10.303, 6.829, 12.567], [6.21, 6.398, 10.077], [5.508, 2.968, 6.474], [2.162, 5.68, 12.306], [10.183, 0.298, 6.008], [0.75, 9.684, 6.571], [4.953, 0.424, 5.939], [7.671, 7.143, 9.934], [9.308, 1.839, 7.956], [2.397, 4.378, 11.376], [9.909, 10.464, 10.129], [3.817, 3.74, 11.725], [0.666, 5.363, 5.499], [6.073, 1.426, 6.621], [3.725, 6.947, 6.804], [9.153, 5.271, 6.773], [5.13, 4.514, 8.612], [2.264, 4.835, 9.805], [10.223, 3.134, 11.656], [10.303, 4.247, 6.314], [4.221, 5.457, 6.347], [9.865, 3.253, 10.082], [0.914, 0.089, 9.551], [9.341, 9.7, 12.519], [6.304, 4.806, 9.684], [3.804, 10.355, 8.206], [9.774, 1.772, 12.359], [2.442, 7.147, 5.868], [4.506, 8.368, 6.567], [0.769, 9.697, 8.204], [0.193, 8.203, 6.105], [8.706, 9.938, 11.034], [7.571, 0.576, 11.155], [7.91, 7.113, 8.268], [4.909, 0.551, 9.156], [1.885, 8.303, 12.627], [7.689, 4.542, 8.839], [4.405, 1.961, 9.825], [3.37, 6.848, 8.401], [3.733, 10.023, 12.883], [8.51, 6.197, 10.956], [10.109, 0.453, 13.225], [0.867, 6.616, 24.063], [0.859, 2.614, 22.495], [0.867, 5.139, 22.679], [4.365, 1.362, 24.075], [2.836, 4.453, 16.992], [0.719, 7.715, 20.27], [2.617, 5.466, 24.495], [7.918, 7.88, 20.42], [2.568, 1.33, 20.798], [4.63, 7.436, 13.15], [6.115, 4.025, 22.969], [6.117, 0.214, 24.501], [0.864, 1.359, 24.074], [7.863, 10.393, 22.68], [8.033, 3.12, 15.544], [9.578, 1.262, 20.196], [2.694, 9.008, 20.626], [9.541, 0.669, 14.722], [0.926, 2.703, 20.362], [4.395, 7.888, 19.977], [7.866, 6.615, 24.065], [4.362, 7.863, 22.487], [0.865, 10.394, 22.673], [7.826, 2.372, 20.448], [2.614, 2.656, 24.449], [7.86, 2.616, 22.489], [2.163, 6.433, 20.464], [6.788, 9.045, 17.069], [6.118, 7.905, 24.443], [7.865, 1.364, 24.073], [4.366, 10.39, 22.686], [2.615, 4.024, 22.973], [8.772, 5.504, 17.09], [5.928, 5.355, 17.052], [1.094, 7.968, 16.295], [8.664, 8.153, 16.294], [6.115, 9.277, 22.971], [9.614, 9.28, 22.959], [7.397, 4.951, 15.394], [9.405, 5.159, 19.117], [0.908, 4.168, 18.832], [4.366, 6.61, 24.07], [2.609, 7.908, 24.44], [9.608, 2.66, 24.451], [7.861, 7.865, 22.48], [2.857, 5.138, 19.137], [1.287, 1.672, 18.56], [9.616, 5.47, 24.493], [4.365, 5.139, 22.68], [7.51, 6.201, 19.415], [9.616, 7.911, 24.43], [4.483, 2.203, 20.368], [4.362, 2.612, 22.49], [2.614, 9.276, 22.965], [0.588, 9.431, 18.928], [2.898, 9.623, 17.604], [9.546, 9.104, 20.84], [6.082, 8.657, 20.834], [6.139, 4.768, 19.02], [9.617, 0.216, 24.491], [6.116, 5.464, 24.493], [9.643, 3.793, 20.797], [6.159, 3.744, 20.856], [2.323, 0.032, 19.299], [2.611, 0.214, 24.494], [6.256, 1.235, 20.339], [7.865, 5.143, 22.678], [0.868, 7.865, 22.476], [6.112, 2.656, 24.444], [9.614, 4.027, 22.974], [5.41, 8.381, 18.261], [9.629, 6.528, 20.65], [8.055, 9.144, 18.782], [6.267, 9.738, 12.966], [3.077, 1.789, 16.356], [10.002, 6.996, 16.494], [6.162, 8.317, 15.267], [3.083, 7.053, 18.193], [4.736, 5.966, 19.896], [4.117, 0.868, 18.756], [9.493, 10.327, 19.028], [3.726, 6.715, 15.554], [0.066, 6.75, 18.375], [0.318, 2.809, 16.169], [5.936, 0.272, 16.675], [2.617, 3.826, 20.795], [5.501, 4.547, 14.75], [4.406, 3.604, 18.893], [9.249, 1.863, 16.027], [10.276, 6.027, 15.138], [2.872, 7.982, 16.625], [1.804, 2.857, 17.129], [7.875, 3.617, 18.844], [4.12, 0.373, 16.869], [3.819, 9.402, 15.456], [4.384, 5.136, 15.993], [4.955, 8.847, 13.963], [9.024, 0.786, 17.515]]}, "structure_after_r2SCAN": {"cell_angstrom": [10.5, 10.5, 30.0], "elements": "O Si O O O Si Si Si Si O O Si O O Si O O Si O O O Si O O O O O Si Si Si O O O O O Si O Si O Si O O O Si Si O O O Si Si O O Si O Si O O O O O O Si O O Si O O O O O O Si Hf O O Hf O Hf O Hf O O Hf O Hf O O O O O Hf Hf Hf O O Hf O O O Hf O Hf O Hf O O O O Hf Hf Hf Hf O Hf O O O Hf O O O O O Hf O Hf O O O O Hf O O O O Hf O O O O O Hf O O O O O Mo O O O O Ti O O O O O O O Ti O Ti Ti O Ti O Ti Mo O", "tags": "00010110100001111010110111100011010001011100000110011110100001100101011122221121112222111111222122112222111122111222211221212211111221112122221111111111111111111111111111", "positions_angstrom": [[9.705, 2.914, 5.581], [5.353, 4.503, 6.991], [2.316, 9.972, 6.105], [6.186, 3.76, 10.874], [0.91, 6.389, 7.921], [9.015, 5.886, 12.372], [6.116, 0.295, 11.694], [0.956, 6.766, 6.322], [1.347, 6.999, 11.922], [6.154, 0.969, 8.187], [7.594, 1.298, 6.019], [10.492, 2.656, 8.731], [0.578, 3.699, 7.635], [7.895, 8.677, 10.43], [4.927, 2.766, 11.128], [1.435, 7.226, 10.31], [1.955, 10.202, 10.732], [9.18, 1.547, 6.357], [5.318, 10.133, 10.426], [6.654, 5.392, 6.612], [1.239, 3.441, 11.863], [2.156, 9.854, 12.324], [1.204, 1.643, 9.109], [1.185, 0.286, 13.238], [8.022, 6.216, 13.598], [5.42, 1.66, 12.195], [9.278, 4.288, 12.427], [7.882, 5.614, 7.618], [3.874, 9.891, 6.642], [2.011, 6.292, 9.107], [10.396, 6.689, 12.497], [6.225, 6.4, 10.084], [5.508, 2.968, 6.474], [2.352, 5.779, 12.286], [10.183, 0.298, 6.008], [0.75, 9.684, 6.571], [4.953, 0.424, 5.939], [7.664, 7.175, 9.91], [9.308, 1.839, 7.956], [2.411, 4.43, 11.393], [9.896, 10.439, 10.102], [3.768, 3.674, 11.733], [0.666, 5.363, 5.499], [6.073, 1.426, 6.621], [3.725, 6.947, 6.804], [9.153, 5.271, 6.773], [5.13, 4.514, 8.612], [2.254, 4.843, 9.817], [10.162, 3.217, 11.63], [10.303, 4.247, 6.314], [4.221, 5.457, 6.347], [9.886, 3.334, 10.046], [0.901, 0.092, 9.543], [9.338, 9.74, 12.515], [6.305, 4.813, 9.678], [3.804, 10.355, 8.206], [9.807, 1.781, 12.21], [2.442, 7.147, 5.868], [4.506, 8.368, 6.567], [0.769, 9.697, 8.204], [0.193, 8.203, 6.105], [8.695, 9.956, 11.027], [7.588, 0.628, 11.131], [7.91, 7.113, 8.268], [4.909, 0.551, 9.156], [1.76, 8.342, 12.65], [7.689, 4.542, 8.839], [4.399, 1.96, 9.815], [3.37, 6.848, 8.401], [3.686, 9.886, 12.851], [8.584, 6.243, 10.854], [10.079, 0.532, 13.191], [0.805, 7.432, 23.724], [0.796, 3.43, 22.156], [0.804, 5.955, 22.34], [4.303, 2.178, 23.737], [2.869, 4.74, 16.457], [0.679, 8.582, 19.98], [2.554, 6.281, 24.157], [7.797, 8.698, 20.052], [2.539, 2.163, 20.419], [4.972, 7.399, 12.683], [6.052, 4.841, 22.63], [6.054, 1.03, 24.163], [0.801, 2.175, 23.736], [7.8, 11.208, 22.342], [8.009, 3.667, 15.373], [9.611, 2.084, 19.87], [2.585, 9.919, 20.464], [9.426, 0.934, 14.611], [0.861, 3.512, 20.005], [4.286, 8.679, 19.588], [7.803, 7.431, 23.727], [4.299, 8.679, 22.149], [0.803, 11.21, 22.335], [7.842, 3.189, 20.107], [2.551, 3.472, 24.111], [7.798, 3.431, 22.151], [2.308, 7.521, 19.656], [6.94, 9.351, 16.642], [6.055, 8.721, 24.104], [7.802, 2.18, 23.735], [4.304, 11.206, 22.348], [2.553, 4.84, 22.635], [8.675, 6.308, 16.769], [5.819, 5.951, 16.793], [1.162, 8.81, 15.987], [8.779, 8.776, 15.685], [6.052, 10.093, 22.632], [9.552, 10.096, 22.621], [7.314, 5.486, 15.292], [9.346, 5.964, 18.778], [0.787, 5.041, 18.579], [4.303, 7.426, 23.732], [2.546, 8.724, 24.102], [9.545, 3.476, 24.113], [7.798, 8.681, 22.142], [2.766, 5.751, 18.717], [1.416, 2.499, 18.17], [9.554, 6.286, 24.154], [4.302, 5.955, 22.341], [7.462, 6.951, 19.196], [9.553, 8.726, 24.092], [4.531, 2.924, 20.075], [4.299, 3.427, 22.152], [2.551, 10.092, 22.627], [0.618, 10.251, 18.6], [3.242, 9.806, 17.797], [9.444, 9.952, 20.496], [5.981, 9.486, 20.486], [6.047, 5.585, 18.759], [9.554, 1.032, 24.152], [6.053, 6.28, 24.155], [9.568, 4.603, 20.483], [6.098, 4.49, 20.537], [2.383, 0.805, 18.97], [2.548, 1.029, 24.156], [6.305, 2.001, 20.015], [7.802, 5.958, 22.339], [0.805, 8.68, 22.138], [6.05, 3.472, 24.106], [9.551, 4.843, 22.636], [5.667, 8.793, 17.983], [9.618, 7.374, 20.282], [8.19, 9.767, 18.317], [6.277, 9.808, 12.962], [3.184, 1.862, 16.013], [10.146, 7.722, 16.169], [6.18, 8.269, 15.065], [3.351, 7.098, 17.254], [4.653, 6.753, 19.586], [4.227, 1.467, 18.517], [9.495, 11.078, 18.746], [3.572, 7.438, 14.8], [0.033, 7.573, 18.005], [0.448, 3.12, 15.579], [6.189, 0.648, 16.396], [2.476, 4.72, 20.502], [5.374, 5.186, 14.546], [4.333, 4.312, 18.63], [9.273, 2.4, 15.672], [10.696, 6.466, 15.159], [2.946, 8.563, 16.251], [2.006, 3.117, 16.49], [7.821, 4.435, 18.527], [4.412, 0.656, 16.746], [4.075, 9.829, 15.453], [4.238, 5.879, 15.672], [4.972, 8.687, 13.71], [9.115, 1.618, 17.297]]}, "run_times": ["melt and quench of 2 cells with the learned potential PET-MAD, 64 runs (170 atoms): 2,052 to 5,872 s each on 4 vCPUs (AMD EPYC, Intel Xeon).", "r²SCAN relaxation, 127 runs (170 atoms): 117 to 719 s each on 16 vCPUs (AMD EPYC, Intel Xeon).", "HSE06 single point, 4 runs (170 atoms): 478 to 1,026 s each on 16 vCPUs (AMD EPYC, Intel Xeon)."]}